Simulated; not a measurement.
{"formula": "ScAl", "space_group": "Pm-3m", "property": "relaxed structure and ground state", "method": {"name": "revPBE+D3", "program": "dft", "in_general": "The crystal is relaxed with density functional theory in a plane-wave PAW code, using revPBE+D3, with spin. That is revPBE, a GGA functional, with the D3(BJ) correction for dispersion forces. DFT starts from a learned potential's guess (PET-MAD or PET-OMat) where that lies near the starting structure, and from the starting structure too where the guess goes far. A few collinear magnetic orders are tried wherever a moment survives, and the relaxation keeps the starting symmetry unless such an order lowers it. All this is at 0 K, for perfectly ordered crystals, without zero-point energy, spin–orbit coupling or a Hubbard U."}, "structure": {"cell": {"a": 3.31}, "sites": [["Sc", "1a", 0, 0, 0], ["Al", "1b", 0.5, 0.5, 0.5]], "relaxed_in": "revPBE+D3", "starting_structure": "a calculated one from the Materials Project", "before_relaxation": {"space_group": "Pm-3m", "cell": {"a": 3.37}, "sites": [["Sc", "1a", 0, 0, 0], ["Al", "1b", 0.5, 0.5, 0.5]]}}, "values": {"volume_Å3_per_atom": 18.13, "density_g_per_cm3": 3.29, "formation_energy_eV_per_atom": -0.478, "band_gap_eV": 0.0, "magnetic_order": "none"}, "notes_on_the_results": {"notes": ["Relaxed ScAl: space group Pm-3m, 2 atoms in the primitive cell, 18.13 Å³ per atom, 3.29 g/cm³", "Neighbours: Sc has 8 Al at 2.87 Å and 6 Sc at 3.31 Å. Al has 8 Sc at 2.87 Å and 6 Al at 3.31 Å.", "Formation energy: −0.478 eV per atom, from hcp Sc (space group P6_3/mmc) and fcc Al (space group Fm-3m).", "Magnetism: no moments. No lower state came from starting with parallel spins.", "Band gap (revPBE+D3): none, so it is a metal. The density of states at the Fermi level, averaged over about 0.1 eV, is 0.36 per eV per atom."]}, "run_times": {"this_calculation": ["revPBE+D3 single point, 4 runs (2 atoms): from 3 s (256 k-points, spin-polarised) to 3 s (1,458 k-points, spin-polarised, light settings) on 4 vCPUs (AMD EPYC), summing to 12 s.", "revPBE+D3 relaxation, 2 runs (2 atoms): 6 s (2,916 k-points, 5 steps) and 6 s (5,488 k-points, 4 steps) on 4 vCPUs (AMD EPYC).", "revPBE+D3 single point with band energies (2 atoms, 1,372 k-points, bands at 204 k-points): 3 s on 4 vCPUs (AMD EPYC).", "s-dftd3, D3 dispersion energies at several volumes (2 atoms): 1 s on 4 vCPUs (AMD EPYC).", "Together these used 1.9 vCPU-minutes."]}}